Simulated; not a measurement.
{"formula": "SrBi2F8", "space_group": "C2/m", "property": "band gap", "method": {"name": "HSE06, without phonons or spin–orbit coupling, but for the values that name the coupling", "program": "dft", "known_error": "In our tests on 56 compounds of Tl, Pb or Bi, HSE06 without spin–orbit coupling missed the measured gap by 0.5 eV on average, and was usually too wide."}, "notes": ["HSE06's band edges were sought on its k-mesh, at points where the ground state's bands lie at or near their edges, and where its own levels pointed to a narrower gap. So a place that symmetry doesn't fix is usually taken from those bands, and is only rough.", "The change that spin–orbit coupling makes to the gap is from HSE06 made self-consistent with it.", "In our tests on 16 gaps under 4 eV, HSE06 with the coupling was 0.2 eV narrower than measured on average, and it can be 1 eV narrower in an ionic crystal.", "Coordinates of k are in the reciprocal axes of the conventional cell."], "values": {"band_gap_eV": 5.84, "gap_type": "indirect", "valence_top_at": "near k = (0.41, 0, −0.53)", "conduction_bottom_at": "zone-boundary point k = (0, 0, 0.5)", "least_direct_gap_eV": 5.95, "least_direct_gap_at": "near k = (0.27, 0, 0.46)", "band_gap_with_spin_orbit_eV": 5.12, "gap_type_with_spin_orbit": "indirect, but nearly direct", "least_direct_gap_with_spin_orbit_eV": 5.13}, "structure": {"cell": {"a": 7.116, "b": 10.531, "c": 4.311, "beta": 102.77}, "sites": [["Sr", "2a", 0, 0, 0], ["Bi", "4h", 0, 0.3212, 0.5], ["F", "4g", 0, 0.2397, 0], ["F", "4i", 0.3652, 0, 0.1878], ["F", "8j", 0.1853, 0.134, 0.5737]], "relaxed_in": "r²SCAN", "starting_structure": "a calculated one, made by putting other elements into a structure from the Materials Project or the Crystallography Open Database and relaxing it with the learned potential PET-OMat"}, "ground_state": {"method": "r²SCAN", "program": "dft", "energy_above_hull_meV_per_atom": 29, "band_gap_eV": 4.96, "band_gap_with_spin_orbit_eV": 4.25, "magnetic_order": "none"}, "run_times": {"this_property": ["HSE06 single point with band energies, 2 runs (11 atoms): 11 s (24 k-points, bands at 4 k-points) and 14 s (36 k-points, bands at 5 k-points) on 16 vCPUs (AMD EPYC).", "HSE06+SOC single point with band energies (11 atoms, 24 k-points, bands at 4 k-points): 68 s on 16 vCPUs (AMD EPYC).", "Together these used 25 vCPU-minutes."]}}